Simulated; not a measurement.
{"formula": "TaB", "space_group": "Cmcm", "property": "vacancy", "of": {"defect": "Ta vacancy", "charge": 0}, "method": {"name": "r²SCAN supercell, relaxed in a fixed cell", "program": "dft", "known_error": "In 25 pure metals the vacancy's energy was 0.3 eV from the measured one on average and up to 1.1 eV off; no alloy or metallic compound was checked, and of magnetic compounds only two oxides, whose O vacancies were 0.3 and 0.9 eV too high."}, "notes": ["It is in a supercell of 68 atoms that repeats every 9.3 Å.", "In the compound the chemical potential of Ta is at most its element's, and wherever it is lower, the vacancy costs less by as much.", "The values leave out spin–orbit coupling."], "structure": {"cell": {"a": 3.279, "b": 8.683, "c": 3.155}, "sites": [["Ta", "4c", 0, 0.1455, 0.25], ["B", "4c", 0, 0.44, 0.25]], "relaxed_in": "r²SCAN", "starting_structure": "a measured one from the Crystallography Open Database"}, "values": {"formation_energy_with_its_atom_put_in_its_element_eV": 4.64, "the_same_with_no_atom_moved_eV": 4.88, "element_as": "bcc Ta (space group Im-3m)", "change_of_net_moment_muB": 0.0}, "ground_state": {"method": "r²SCAN", "program": "dft", "energy_above_hull_meV_per_atom": 0, "magnetic_order": "none"}, "notes_on_the_results": {"notes": ["Relaxing moves the nearest atoms: 7 B by between 0.07 Å inwards and 0.08 Å outwards.", "A learned potential (PET-OMat) gave DFT its first guess, and found no other low minimum by pushing the atoms around this vacancy."]}, "run_times": {"this_property": ["The learned potential PET-OMat, relaxations of a supercell with a vacancy (67 atoms, 1 defect position): 36 s on 16 vCPUs (AMD EPYC).", "r²SCAN relaxation in a fixed cell, 2 runs (3×3×3 k-mesh): 4.2 min (68 atoms, 3 steps) and 4.8 min (67 atoms, 5 steps) on 16 vCPUs.", "r²SCAN single point, 5 runs: from 8 s (4 atoms, 3,570 k-points) to 12 min (67 atoms, 210 k-points) on 16 vCPUs (AMD EPYC), summing to 17 min.", "r²SCAN single point (4 atoms, 459 k-points): 4 s on 4 vCPUs (AMD EPYC).", "Together these used 7.1 vCPU-hours.", "Its runs, timed or not, include those on the perfect crystal, but not any shared ones behind its element's energy."]}}